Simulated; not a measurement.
{"formula": "La4Cu", "space_group": "I4/m", "property": "orbital make-up of the electronic states", "method": {"name": "r²SCAN, with Löwdin's projections of the states", "program": "our DFT code", "known_error": "In our tests on 61 crystals, our DFT code and VASP agreed within 0.05 eV on a centre and 1 point on a share nine times in ten, but another choice of orbitals often changes a share by 10 to 60% of itself, and typically moves a centre by 0.1 eV, or by 0.3 for an early metal's d and 0.7 for a metal's p."}, "notes": ["Our DFT code projects the states on free atoms' orbitals, made orthogonal by Löwdin's method, and our own script averages over energy, so counts and shares are approximate.", "A shell's centre is the mean energy of the middle 80% of its filled states, over all its element's atoms, and its marks are the means around their 10% and 90% points. Its count includes its share of the bonds, so a formally empty shell has one too.", "Energies are from the Fermi level, and states are counted down to −12 eV, or −17 for La 5d. A shell may have gaps between its marks, so its centre is a mean and needn't be a level. Weight in a distant band can pull a mark far out, and the centre too.", "Densities of states are of both spins, and are converged to about 5%, except beside narrow peaks and in dips. Those at the Fermi level are averaged over about 0.1 eV, so beside a steep edge they take in its tail.", "The rest of the states lies in shells that aren't named, such as most elements' outer s, or in no orbital, as between the atoms. Most metals' empty p shells aren't projected on, so their neighbours' counts and shares take in part of that weight.", "The d shell of La is wide enough to take in part of the neighbours' states, so its weight in the filled states and at the Fermi level can be too high.", "The f shell of La is empty in the free atom, so its count is mixed in from other states, and its weight in the filled states and at the Fermi level depends much on the projection."], "caution": "The crystal's structure or ground state is in some doubt; see the notes after the results.", "structure": {"cell": {"a": 9.294, "c": 3.786}, "sites": [["La", "8h", 0.2424, 0.4257, 0], ["Cu", "2a", 0, 0, 0]], "relaxed_in": "r²SCAN", "starting_structure": "a calculated one from the Alexandria database"}, "values": {"filled_shells": {"La 5d": {"electrons_per_atom": 2.3, "centre_eV": -1.11, "lower_mark_eV": -2.9, "upper_mark_eV": -0.2}, "La 4f": {"electrons_per_atom": 0.1, "centre_eV": -0.88, "lower_mark_eV": -2.8, "upper_mark_eV": -0.1}, "Cu 3d": {"electrons_per_atom": 9.7, "centre_eV": -3.02, "lower_mark_eV": -3.2, "upper_mark_eV": -2.7}}, "states_at_the_fermi_level_per_eV_per_atom": 1.0, "mean_states_per_eV_per_atom_in_ranges_from_the_fermi_level": {"−1.5 to 0 eV": 1.2, "−0.3 to 0 eV": 1.08, "0 to 0.3 eV": 1.05, "0 to 1.5 eV": 1.59}, "shares_at_the_fermi_level_percent": {"La 5d": 77, "La 4f": 8, "Cu 3d": 3, "the rest": 11}, "states_at_the_fermi_level_per_eV_per_atom_of_its_element": {"La 5d": 0.97, "La 4f": 0.11, "Cu 3d": 0.15}}, "ground_state": {"method": "r²SCAN", "program": "our DFT code", "energy_above_hull_meV_per_atom": 5, "magnetic_order": "antiferromagnetic"}, "notes_on_the_results": {"notes": ["Within 1.5 eV of the Fermi level the density of states, per eV and atom and averaged over about 0.1 eV, is highest (2.44) at the upper end of that range. Within 1.5 eV of the Fermi level it is lowest (0.97) at −0.05 eV.", "The remaining notes are on the crystal's structure and ground state.", "DFT often gives a metal weak moments that the real one lacks, so this one's may not be real."]}, "run_times": {"this_property": ["Our DFT code, r²SCAN single point with density of states, 2 runs (5 atoms, 10×10×10 k-mesh, 19×19×19 k-mesh for the density of states, spin-polarised): 3.6 to 4.3 min each on 16 vCPUs (AMD EPYC)."]}}